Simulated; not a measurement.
{"formula": "Ca2PdAu3Al4", "space_group": "P-4m2", "property": "plasma frequency and Fermi velocity", "method": {"name": "r²SCAN", "program": "The DFT code and BoltzTraP2 26.3.1", "known_error": "In our tests on 28 metals, its plasma frequencies missed the measured ones by 13% in the median and were mostly too high, most of all in the magnets Fe and FeSn, at 1.7 and 2.6 times the measured."}, "notes": ["BoltzTraP2 interpolated the bands from 660 irreducible k-points. The sums over the Fermi surface are at 300 K, without spin–orbit coupling. The plasma frequency is Drude's, unscreened. All electrons are taken to have one mean free path λ, which isn't calculated. Correlations that make electrons heavier are left out."], "values": {"plasma_frequency_eV": 4.99, "rms_fermi_velocity_1e5_m_per_s": 6.5, "resistivity_times_mean_free_path_1e-16_ohm_m2": 13.6, "lowest_plasma_frequency_eV": 3.4, "highest_plasma_frequency_eV": 5.62, "resistivity_times_mean_free_path_along_best_axis_1e-16_ohm_m2": 10.8, "resistivity_times_mean_free_path_along_worst_axis_1e-16_ohm_m2": 28.6}, "structure": {"cell": {"a": 4.341, "c": 10.486}, "sites": [["Ca", "2g", 0, 0.5, 0.248], ["Pd", "1a", 0, 0, 0], ["Au", "1b", 0.5, 0.5, 0], ["Au", "2g", 0, 0.5, 0.6363], ["Al", "1c", 0.5, 0.5, 0.5], ["Al", "1d", 0, 0, 0.5], ["Al", "2g", 0, 0.5, 0.8768]], "relaxed_in": "r²SCAN", "starting_structure": "a calculated one from the Alexandria database"}, "ground_state": {"method": "r²SCAN", "program": "dft", "energy_above_hull_meV_per_atom": 34, "magnetic_order": "none"}, "notes_on_the_results": {"notes": ["The plasma frequency is 5.62 eV in the ab plane and 3.40 along c, with a root mean square of 4.99. On their own k-mesh, these sums have 0.45 states per eV and atom at the Fermi level.", "The resistivity times λ is 10.8 × 10⁻¹⁶ Ω m² in the ab plane and 28.6 along c, with a harmonic mean of 13.6."]}, "run_times": {"this_property": ["r²SCAN single point with band energies (10 atoms, 256 k-points, bands at 50 k-points): 20 s on 4 vCPUs (AMD EPYC).", "r²SCAN single point with band energies, 6 runs (10 atoms, 256 k-points): from 13 s (bands at 115 k-points) to 26 s (bands at 660 k-points) on 16 vCPUs (AMD EPYC), summing to 1.9 min.", "BoltzTraP2, band interpolation and Boltzmann transport, 4 runs (10 atoms, 8 bands): from 4 s (50 irreducible k-points) to 6 s (660 irreducible k-points) on 4 vCPUs (AMD EPYC), summing to 20 s.", "Together these used 32 vCPU-minutes."]}}